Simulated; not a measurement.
{"formula": "VFe4Al3", "space_group": "P4/mmm", "property": "Bader charges", "method": {"name": "r²SCAN, with Bader's analysis of the density", "program": "our DFT code", "known_error": "In our tests on over 100 crystals, our DFT code's and VASP's mean charges of an element differed by 0.01 e in the median, and by about 0.3 e at most, in perchlorates, where our DFT code's match a calculation with all the electrons."}, "notes": ["Sites are numbered by element in the order of the structure's list, and are given only where an element's atoms differ by 0.05 e or more.", "A Bader charge is not an oxidation state: in a salt it's usually smaller, and in an alloy it also counts how the atoms share the space.", "Our own script averages the atoms' charges, and gives any maximum of the density on a bond between two like atoms of a non-metal or metalloid to those atoms.", "Electrons between the atoms, as in an electride, count as an atom's unless the density has a maximum there.", "The remaining notes are on the crystal's structure and ground state.", "r²SCAN puts the magnetic metals Cr, Fe and Co too low in energy beside many of their compounds, so one that has been made can seem unstable, most of all where that element is among its competing phases.", "r²SCAN can give a metal moments that are too large, or that the real one lacks, and can choose the wrong order."], "caution": "The crystal's structure or ground state is in some doubt; see the notes after the results.", "structure": {"cell": {"a": 2.846, "c": 11.782}, "sites": [["V", "1a", 0, 0, 0], ["Fe", "2h", 0.5, 0.5, 0.1152], ["Fe", "2h", 0.5, 0.5, 0.3708], ["Al", "1b", 0, 0, 0.5], ["Al", "2g", 0, 0, 0.241]], "relaxed_in": "r²SCAN", "starting_structure": "a calculated one from the Alexandria database"}, "values": {"mean_charges_e": {"V": 1.0, "Fe": -1.49, "Al": 1.66}, "charges_of_unlike_sites_e": {"Fe1": -1.43, "Fe2": -1.56, "Al1": 1.56, "Al2": 1.71}, "mean_basin_volumes_Å3": {"V": 9.1, "Fe": 16.7, "Al": 6.5}}, "ground_state": {"method": "r²SCAN", "program": "our DFT code", "energy_above_hull_meV_per_atom": 73, "magnetic_order": "antiferromagnetic"}, "notes_on_the_results": {"notes": ["The remaining notes are on the crystal's structure and ground state.", "In its magnetic order, a distortion strains the crystal by up to 0.9%, which is averaged out in the structure that is given."]}, "run_times": {"this_property": ["Our DFT code, r²SCAN single point with Bader charges (16 atoms, 576 k-points, spin-polarised): 1.9 min on 16 vCPUs (AMD EPYC)."]}}